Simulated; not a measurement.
{"formula": "Ba3Zr2VO9", "space_group": "C2/m", "property": "infrared spectrum", "method": {"name": "r²SCAN+U (U = 1 eV on V), from the harmonic vibrations at Γ and the Born charges, with those charges from Berry phases, and with the electronic permittivity in HSE06", "program": "dft", "known_error": "In our tests of r²SCAN on 200 measured infrared and Raman lines of 41 crystals, half of the frequencies were within 1.6% and nine in ten within 7%, soft ones worst, but no intensity was compared with a measurement; none of those tests was on a magnet."}, "notes": ["In our tests HSE06's electronic permittivity was 5% below the measured one in MnO, and 7 to 25% below PBEsol+U's in four oxides.", "By symmetry, the optical modes are 9Ag + 6Bg, seen in Raman spectra alone; and 11Au + 16Bu, seen in infrared spectra alone.", "Only a few kinds of bond are examined in naming a mode's motion, so it may also stretch others.", "The magnetic order has less symmetry than the atoms, and the modes are averaged over its domains, so any splitting that it causes is left out.", "The lines are at their harmonic, transverse frequencies. Stability away from Γ wasn't calculated. Intensities are areas, averaged over directions and for a mole of the formula as it's written. A relative one has the largest as 100, and is null where symmetry forbids the line. Brackets give the direction of the field that is absorbed. Only the main shares of the kinetic energy are given.", "The remaining notes are on the crystal's structure and ground state.", "r²SCAN+U can choose the wrong magnetic order, or give one to a crystal that really has none.", "A U can give moments to a compound with one d electron that really has none, as it does the metal SrVO₃, and VO₂, whose ions really pair.", "With a U, an order of the d orbitals can distort a crystal far more than it really does."], "caution": "The crystal's structure or ground state is in some doubt; see the notes after the results.", "structure": {"cell": {"a": 10.038, "b": 5.851, "c": 7.137, "beta": 90.82}, "sites": [["Ba", "2a", 0, 0, 0], ["Ba", "4i", 0.334, 0, 0.3362], ["Zr", "4i", 0.3341, 0, 0.826], ["V", "2c", 0, 0, 0.5], ["O", "2b", 0, 0.5, 0], ["O", "4e", 0.25, 0.25, 0], ["O", "4i", 0.1522, 0, 0.6569], ["O", "8j", 0.0844, 0.2442, 0.3409]], "relaxed_in": "r²SCAN+U (U = 1 eV on V)", "starting_structure": "a calculated one from the Alexandria database"}, "values": {"infrared_active_lines": 27, "strongest_line_cm-1": 202, "its_intensity_km_per_mol": 3901, "total_intensity_km_per_mol": 23154, "highest_polar_longitudinal_frequency_cm-1": 791, "lines": [{"frequency_cm-1": 91, "symmetry": "Bu (⊥ b)", "relative_intensity": 11, "raman_active": false, "kinetic_energy": "Ba 91%"}, {"frequency_cm-1": 103, "symmetry": "Ag", "relative_intensity": null, "raman_active": true, "kinetic_energy": "Ba 96%"}, {"frequency_cm-1": 104, "symmetry": "Bg", "relative_intensity": null, "raman_active": true, "kinetic_energy": "Ba 96%"}, {"frequency_cm-1": 105, "symmetry": "Ag", "relative_intensity": null, "raman_active": true, "kinetic_energy": "Ba 94%"}, {"frequency_cm-1": 105, "symmetry": "Au (∥ b)", "relative_intensity": 1, "raman_active": false, "kinetic_energy": "Ba 93%"}, {"frequency_cm-1": 107, "symmetry": "Bu (⊥ b)", "relative_intensity": 6, "raman_active": false, "kinetic_energy": "Ba 93%"}, {"frequency_cm-1": 128, "symmetry": "Bu (⊥ b)", "relative_intensity": 67, "raman_active": false, "kinetic_energy": "O 56%, Ba 41%"}, {"frequency_cm-1": 136, "symmetry": "Au (∥ b)", "relative_intensity": 30, "raman_active": false, "kinetic_energy": "O 43%, Ba 43%"}, {"frequency_cm-1": 139, "symmetry": "Bu (⊥ b)", "relative_intensity": 22, "raman_active": false, "kinetic_energy": "Ba 48%, O 34%"}, {"frequency_cm-1": 152, "symmetry": "Au (∥ b)", "relative_intensity": 5, "raman_active": false, "kinetic_energy": "O 96%"}, {"frequency_cm-1": 156, "symmetry": "Bu (⊥ b)", "relative_intensity": 73, "raman_active": false, "kinetic_energy": "Zr 56%, O 19%, Ba 15%"}, {"frequency_cm-1": 160, "symmetry": "Au (∥ b)", "relative_intensity": 8, "raman_active": false, "kinetic_energy": "O 67%, V 20%"}, {"frequency_cm-1": 161, "symmetry": "Bu (⊥ b)", "relative_intensity": 8, "raman_active": false, "kinetic_energy": "O 85%"}, {"frequency_cm-1": 169, "symmetry": "Bg", "relative_intensity": null, "raman_active": true, "kinetic_energy": "O 98%"}, {"frequency_cm-1": 170, "symmetry": "Ag", "relative_intensity": null, "raman_active": true, "kinetic_energy": "O 89%"}, {"frequency_cm-1": 177, "symmetry": "Bg", "relative_intensity": null, "raman_active": true, "kinetic_energy": "O 85%"}, {"frequency_cm-1": 202, "symmetry": "Bu (⊥ b)", "relative_intensity": 100, "raman_active": false, "kinetic_energy": "O 60%, Zr 29%"}, {"frequency_cm-1": 207, "symmetry": "Au (∥ b)", "relative_intensity": 73, "raman_active": false, "kinetic_energy": "O 71%, Zr 26%"}, {"frequency_cm-1": 245, "symmetry": "Au (∥ b)", "relative_intensity": 0, "raman_active": false, "kinetic_energy": "O 99%"}, {"frequency_cm-1": 265, "symmetry": "Au (∥ b)", "relative_intensity": 20, "raman_active": false, "kinetic_energy": "O 75%, Zr 21%"}, {"frequency_cm-1": 266, "symmetry": "Bu (⊥ b)", "relative_intensity": 17, "raman_active": false, "kinetic_energy": "O 79%, Zr 17%"}, {"frequency_cm-1": 274, "symmetry": "Ag", "relative_intensity": null, "raman_active": true, "kinetic_energy": "Zr 85%"}, {"frequency_cm-1": 278, "symmetry": "Ag", "relative_intensity": null, "raman_active": true, "kinetic_energy": "Zr 83%"}, {"frequency_cm-1": 283, "symmetry": "Bg", "relative_intensity": null, "raman_active": true, "kinetic_energy": "Zr 79%, O 19%"}, {"frequency_cm-1": 291, "symmetry": "Bu (⊥ b)", "relative_intensity": 10, "raman_active": false, "kinetic_energy": "V 53%, O 36%"}, {"frequency_cm-1": 317, "symmetry": "Au (∥ b)", "relative_intensity": 15, "raman_active": false, "kinetic_energy": "V 51%, O 43%"}, {"frequency_cm-1": 330, "symmetry": "Bu (⊥ b)", "relative_intensity": 8, "raman_active": false, "kinetic_energy": "O 49%, V 43%"}, {"frequency_cm-1": 361, "symmetry": "Au (∥ b)", "relative_intensity": 1, "raman_active": false, "kinetic_energy": "O 89%"}, {"frequency_cm-1": 369, "symmetry": "Ag", "relative_intensity": null, "raman_active": true, "kinetic_energy": "O 97%"}, {"frequency_cm-1": 375, "symmetry": "Bg", "relative_intensity": null, "raman_active": true, "kinetic_energy": "O 99%"}, {"frequency_cm-1": 379, "symmetry": "Bu (⊥ b)", "relative_intensity": 6, "raman_active": false, "kinetic_energy": "O 70%, V 26%"}, {"frequency_cm-1": 411, "symmetry": "Ag", "relative_intensity": null, "raman_active": true, "kinetic_energy": "O 93%"}, {"frequency_cm-1": 429, "symmetry": "Bu (⊥ b)", "relative_intensity": 4, "raman_active": false, "kinetic_energy": "O 77%, V 20%"}, {"frequency_cm-1": 455, "symmetry": "Ag", "relative_intensity": null, "raman_active": true, "kinetic_energy": "O 97%", "motion": "stretches V–O"}, {"frequency_cm-1": 473, "symmetry": "Bu (⊥ b)", "relative_intensity": 33, "raman_active": false, "kinetic_energy": "O 98%", "motion": "stretches V–O"}, {"frequency_cm-1": 486, "symmetry": "Au (∥ b)", "relative_intensity": 30, "raman_active": false, "kinetic_energy": "O 95%"}, {"frequency_cm-1": 488, "symmetry": "Bu (⊥ b)", "relative_intensity": 29, "raman_active": false, "kinetic_energy": "O 94%"}, {"frequency_cm-1": 489, "symmetry": "Bg", "relative_intensity": null, "raman_active": true, "kinetic_energy": "O 99%", "motion": "stretches V–O"}, {"frequency_cm-1": 521, "symmetry": "Au (∥ b)", "relative_intensity": 2, "raman_active": false, "kinetic_energy": "O 100%"}, {"frequency_cm-1": 539, "symmetry": "Bu (⊥ b)", "relative_intensity": 15, "raman_active": false, "kinetic_energy": "O 99%"}, {"frequency_cm-1": 745, "symmetry": "Ag", "relative_intensity": null, "raman_active": true, "kinetic_energy": "O 98%", "motion": "stretches V–O"}, {"frequency_cm-1": 784, "symmetry": "Bu (⊥ b)", "relative_intensity": 1, "raman_active": false, "kinetic_energy": "O 97%"}]}, "ground_state": {"method": "r²SCAN+U", "program": "dft", "energy_above_hull_meV_per_atom": 28, "magnetic_order": "antiferromagnetic"}, "notes_on_the_results": {"notes": ["The Born charges, as means over directions and each element's atoms, are 2.73 for Ba, 6.39 for Zr, 5.91 for V and −2.99 for O. A line's dipole needn't follow from the mean Born charges, since their principal values run from −5.45 to −1.86 for O.", "The remaining notes are on the crystal's structure and ground state.", "The crystal's relaxation began in space group P-3m1 with 15 atoms in the primitive cell, and didn't keep that symmetry.", "The lowest calculated mixture of competing phases rests on the fitted energy of V, with which that metal's compounds are usually off by 0.1 eV for each of its atoms, and seldom by over 0.3. Alloys and other metal-rich compounds of V are left out in r²SCAN+U, and one of them might lower the mixture."]}, "run_times": {"this_property": ["r²SCAN+U finite-difference Γ-point phonons with their ground state (30 atoms, 60 k-points, spin-polarised): 93 min on 16 vCPUs (Intel Xeon).", "r²SCAN+U single point with Berry-phase polarisation, 46 runs (30 atoms, 168 k-points, spin-polarised): 1.7 to 6.4 min each on 16 vCPUs, summing to 2.8 h.", "HSE06 single point (30 atoms, 18 k-points, spin-polarised): 7.9 min on 16 vCPUs (Intel Xeon).", "HSE06 DFPT permittivity and Born charges with their ground state (30 atoms, 18 k-points, further k-points of its own for the field's response, spin-polarised): 55 min on 32 vCPUs (Intel Xeon).", "Together these used 102 vCPU-hours."]}}